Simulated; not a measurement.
{"formula": "LuBi(BO3)2", "space_group": "R-3", "property": "point defect", "of": {"defect": "Lu vacancy"}, "method": {"name": "r²SCAN supercell at one k-point, searched from several starting structures in PBEsol, corrected for its size, and set against HSE06's band edges", "program": "VASP 6.6.1, with our DFT code for the band edges and the permittivity, and pydefect 0.10.1 for the correction"}, "notes": ["Charges from +1 to −3 were calculated, in a supercell of 60 atoms whose images lie 9.5 Å apart. There, at one mean-value k-point, away from Γ, VASP relaxed 24 defect structures with PBEsol, and then, with r²SCAN, the best at each charge that the defect held. A relaxation stops, often at its first step in the second functional, once it is predicted to gain under 4 meV more in the first or 8 meV in the second, and that gain is counted. One that runs out of steps may have up to 50 meV left. The size correction (after Kumagai and Oba) uses a static permittivity of 17.0 to 19.6 by axis.", "At a charge of −1 or above, the vacancy's holes can bond the anions around it in many ways. So further starting structures brought those anions together, or moved one towards the empty site. The most promising new structures, if any, were also relaxed in r²SCAN, and count where it finds them clearly lower. A still lower one isn't ruled out.", "The remaining notes are on the crystal's structure and ground state.", "With spin–orbit coupling a gap in r²SCAN is usually too narrow, so it needn't be nearer the real one than the gap without."], "caution": "Some of these results are doubtful; see the notes after them.", "structure": {"cell": {"a": 5.025, "c": 16.617}, "sites": [["Lu", "3a", 0, 0, 0], ["Bi", "3b", 0, 0, 0.5], ["B", "6c", 0, 0, 0.2528], ["O", "18f", 0.0215, 0.2844, 0.7473]], "relaxed_in": "r²SCAN", "starting_structure": "a calculated one, made by putting other elements into a structure from the Materials Project or the Crystallography Open Database and relaxing it with the learned potential PET-OMat"}, "values": {"host_band_gap_eV": 5.25, "stable_charges": null, "transition_levels": [{"charges": "-2/-3", "above_valence_band_eV": null, "below_conduction_band_eV": null}], "formation_energy_with_fermi_level_at_valence_band_top_eV": {"+1": 5.38, "-2": null, "-3": 8.24}, "formation_energy_with_fermi_level_in_mid_gap_eV": 0.36, "growth_for_these_energies": {"favours_the_defect": "most", "chemical_potentials_from_elements_at_0_K_eV": {"Lu": -8.4}, "in_equilibrium_with": ["the phases into which the crystal would decompose, in its place", "O₂ gas at 1000 K and 1 bar", "solid Bi₄O₃(BO₃)₂ from the Materials Project", "solid Bi₃B₅O₁₂ from the Materials Project", "solid LuBO₃ (structure by analogy)"]}, "opposite_growth": {"chemical_potentials_from_elements_at_0_K_eV": {"Lu": -6.74}, "in_equilibrium_with": ["the phases into which the crystal would decompose, in its place", "elemental Bi", "solid Bi₄O₃(BO₃)₂ from the Materials Project", "solid Bi₃B₅O₁₂ from the Materials Project", "solid LuBO₃ (structure by analogy)"], "adds_to_formation_energy_eV": 1.66}}, "ground_state": {"method": "r²SCAN", "program": "our DFT code", "energy_above_hull_meV_per_atom": 11, "magnetic_order": "none"}, "notes_on_the_results": {"notes": ["Aligned by the mean electrostatic potential, HSE06's valence-band top lies 0.61 eV below r²SCAN's, and its conduction-band bottom 0.27 eV above r²SCAN's, whose gap is 4.37 eV with the supercell's settings. These values leave out spin–orbit coupling, which narrows the ground state's gap by 0.92 eV. Unless it is said below, a deep level stays put while those edges move, so its depth changes by that edge's shift.", "The level (−2/−3) isn't settled: at a charge of −2, the search for a trapped hole found only one that has at most a quarter of its orbital on any one atom, and whose depth this method can't give. Such a carrier can still be a small polaron that one atom shares with its neighbours. By r²SCAN or r²SCAN+rVV10, with the self-interaction taken out, most that we examined had over two thirds of their orbital on seven atoms. Whatever that state's energy, the charges −1 and −3 cross 1.08 eV above the valence-band top and 4.17 eV below the conduction-band bottom.", "At a charge of −3, its 6 nearest O (at first 2.22 Å away) move about 0.3 Å outwards. At a charge of −1, its 6 nearest O (at first 2.22 Å away) move by 0.2 to 0.4 Å outwards. At a charge of +1, one O atom nearby moves 1.7 Å, and then has 2 O at 1.43 to 1.48 Å.", "These energies put the crystal 11 meV per atom above its competing phases of other formulas, which is within the functional's error, so it is taken as level with them, which narrows the chemical potentials' range or fixes them.", "These further numbers aren't settled. A state at a charge of −2 isn't counted, since a carrier might trap itself more deeply. If it is counted, then by r²SCAN's own states, at +1, 0, −1, −2 and −3, (0/−1) lies 0.26 eV inside the valence band, and the metastable (−2/−3) lies 0.46 eV above the valence-band top. A carrier in a wide orbital is counted from its band edge there, and moves with it from r²SCAN to HSE06. The energy of a hole in a wide orbital depends on the cell. At its one k-point, the perfect crystal's highest filled level lies 0.07 eV below the valence-band top. At a charge of −2 the search for a trapped hole found one that is bound by 1.25 eV, but only 23% of it lies on its leading atom. The distortion that traps the hole costs 1.10 eV, so that its light would peak at 2.89 eV.", "Whether a charge more positive than −2 is stable isn't known, since that turns on an energy that this method can't give.", "These numbers aren't settled, and are only for information. The charges that came out stable are +1, −1 and −3. With the Fermi level at the valence-band top, the formation energy came out at 6.08 eV at a charge of −1 and 7.99 eV or less at −2. A bound isn't a run's energy, but that of the next charge with a weakly bound carrier added. Counted from the valence-band top, the runs put the level (+1/−1) at 0.35 eV and the level (−1/−3) at 1.08 eV.", "O₂ is taken as no richer than at 1000 K and 1 bar, and all else is at 0 K. With the Fermi level less than 2.50 eV below the conduction-band bottom its energy is below zero, so it would form until it had pushed the Fermi level back.", "The size correction reaches 1.5 eV, so the energy at a charge of −3 is less sure. Only the nearest neighbours are listed, so longer bonds may be left out. In such a compound of Bi, HSE06's gap may be too wide as well as too narrow, and the levels' depths err with it. The edges' error also passes into the formation energies of charged states, and of those with a shallow or localised carrier.", "The remaining notes are on the crystal's structure and ground state.", "Without spin–orbit coupling, a wide gap in r²SCAN of an oxide of Bi is typically within about 10% of the measured edge of absorption."], "on_the_method": {"known_error": "This sort of defect wasn't checked systematically, but donors' levels deeper than 0.1 eV were 0.4 eV from measured ones on average, and anion vacancies' 0.6 eV; formation energies were 0.5 eV off for Schottky and Frenkel pairs, nearly all in halides, and a like calculation of neutral oxygen vacancies was 0.8 eV off."}}, "run_times": {"this_property": ["Our DFT code, r²SCAN single point (10 atoms, 81 k-points): 4 s on 4 vCPUs (Intel Xeon).", "Our DFT code, HSE06 single point with band energies (10 atoms, 50 k-points, bands at 2 k-points): 34 s on 16 vCPUs (Intel Xeon).", "Our DFT code, r²SCAN single point with band energies (10 atoms, 196 k-points, bands at 4 k-points): 22 s on 4 vCPUs (Intel Xeon).", "Our DFT code, r²SCAN DFPT Γ-point phonons, permittivity and Born charges with their ground state (10 atoms, 81 k-points, further k-points of its own for the field's response): 17 s on 16 vCPUs (Intel Xeon).", "pydefect, finite-size charge corrections, 39 runs: 2 to 6 s each on 4 vCPUs, summing to 1.8 min.", "Its runs, timed or not, include those on the perfect crystal, and any on an element, but not those behind its hull of competing phases."]}}